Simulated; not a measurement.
{"formula": "Sc6PtAs2Se3", "space_group": "C2/m", "property": "orbital make-up of the electronic states", "method": {"name": "r²SCAN, with Löwdin's projections of the states", "program": "our DFT code", "known_error": "In our tests on 61 crystals, our DFT code and VASP agreed within 0.05 eV on a centre and 1 point on a share nine times in ten, but another choice of orbitals often changes a share by 10 to 60% of itself, and typically moves a centre by 0.1 eV, or by 0.3 for an early metal's d and 0.7 for a metal's p."}, "notes": ["Our DFT code projects the states on free atoms' orbitals, made orthogonal by Löwdin's method, and our own script averages over energy, so counts and shares are approximate.", "A shell's centre is the mean energy of the middle 80% of its filled states, over all its element's atoms, and its marks are the means around their 10% and 90% points. Its count includes its share of the bonds, so a formally empty shell has one too.", "Energies are from the Fermi level, and states are counted down to −12 eV, or −17 for Sc 3d, As 4s, As 4p and Se 4p. A shell may have gaps between its marks, so its centre is a mean and needn't be a level. Weight in a distant band can pull a mark far out, and the centre too.", "Densities of states are of both spins, and are converged to about 5%, except beside narrow peaks and in dips. Those at the Fermi level are averaged over about 0.1 eV, so beside a steep edge they take in its tail.", "The rest of the states lies in shells that aren't named, such as most elements' outer s, or in no orbital, as between the atoms. Most metals' empty p shells aren't projected on, so their neighbours' counts and shares take in part of that weight.", "The d shell of Sc is wide enough to take in part of the neighbours' states, so its weight in the filled states and at the Fermi level can be too high.", "These states are calculated without spin–orbit coupling, which would split Pt 5d and Se 4p."], "structure": {"cell": {"a": 16.989, "b": 3.838, "c": 7.791, "beta": 103.81}, "sites": [["Sc", "4i", 0.1635, 0, 0.0885], ["Sc", "4i", 0.1702, 0, 0.5755], ["Sc", "4i", 0.4984, 0, 0.7623], ["Pt", "2a", 0, 0, 0], ["As", "4i", 0.3335, 0, 0.6663], ["Se", "2c", 0, 0, 0.5], ["Se", "4i", 0.3308, 0, 0.1682]], "relaxed_in": "r²SCAN", "starting_structure": "a calculated one from the Alexandria database"}, "values": {"filled_shells": {"Sc 3d": {"electrons_per_atom": 1.8, "centre_eV": -2.97, "lower_mark_eV": -7.4, "upper_mark_eV": -0.2}, "Pt 5d": {"electrons_per_atom": 9.0, "centre_eV": -3.79, "lower_mark_eV": -4.5, "upper_mark_eV": -2.9}, "As 4s": {"electrons_per_atom": 1.6, "centre_eV": -11.46, "lower_mark_eV": -11.9, "upper_mark_eV": -10.5}, "As 4p": {"electrons_per_atom": 4.1, "centre_eV": -3.28, "lower_mark_eV": -5.2, "upper_mark_eV": -2.2}, "Se 4p": {"electrons_per_atom": 4.8, "centre_eV": -4.62, "lower_mark_eV": -6.0, "upper_mark_eV": -3.1}}, "states_at_the_fermi_level_per_eV_per_atom": 0.52, "mean_states_per_eV_per_atom_in_ranges_from_the_fermi_level": {"−1.5 to 0 eV": 0.22, "−0.3 to 0 eV": 0.52, "0 to 0.3 eV": 0.5, "0 to 1.5 eV": 0.67}, "shares_at_the_fermi_level_percent": {"Sc 3d": 78, "Se 4p": 3, "As 4p": 2, "Pt 5d": 2, "the rest": 15}, "states_at_the_fermi_level_per_eV_per_atom_of_its_element": {"Sc 3d": 0.82, "Pt 5d": 0.1, "As 4s": 0.003, "As 4p": 0.058, "Se 4p": 0.072}}, "ground_state": {"method": "r²SCAN", "program": "our DFT code", "energy_above_hull_meV_per_atom": 52, "magnetic_order": "none"}, "notes_on_the_results": {"notes": ["Within 1.5 eV of the Fermi level the density of states, per eV and atom and averaged over about 0.1 eV, is highest (1.36) at the upper end of that range. Unaveraged, it is under 0.002, as in a gap or a very light band, from about −1.48 to −0.93 eV."]}, "run_times": {"this_property": ["Our DFT code, r²SCAN single point with density of states (12 atoms, 500 k-points, 2,916-point k-mesh for the density of states): 2.1 min on 16 vCPUs (AMD EPYC)."]}}